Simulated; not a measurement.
{"material": "amorphous Al₆₈Ba₃₂ oxide", "nominal_atomic_percent": {"Al": 29.06, "Ba": 13.68, "O": 57.26}, "how_its_cells_were_made": "The learned potential PET-MAD-S 1.6 cooled 6 melts of about 102 atoms (starting temperature 3700 to 4300 K) at 82 to 95 K/ps, with its pressure corrected to DFT's, to 45% of their starting temperature, and then to 300 K in a few ps. VASP, in r²SCAN+rVV10 without spin, then relaxed each glass's atoms and volume at 0 K. Springs kept the hot anions from pairing. So fast a quench leaves more disorder than a real glass has, and the composition may really crystallise or unmix.", "cell": "Number 4 of 6. One cell's values scatter about the glass's.", "atoms_in_the_cell": {"Al": 30, "Ba": 14, "O": 59}, "structure": {"method": "A learned potential's quench, last relaxed in r²SCAN+rVV10 by our DFT code.", "cubic_cell_side_angstrom": 11.506, "positions_angstrom": {"Al": [[5.66, 2.95, 9.04], [2.53, 8.26, 9.53], [9.21, 5.02, 3.48], [6.3, 3.79, 3.55], [5.3, 10.17, 9.86], [6.35, 5.77, 5.29], [0.26, 3.8, 5.4], [4.81, 8.21, 4.68], [7.92, 8.28, 10.46], [3.33, 10.96, 4.76], [4.74, 3.35, 0.58], [8.46, 1.74, 8.99], [0.02, 1.69, 7.93], [10.8, 3.81, 1.15], [0.79, 0.72, 5.64], [0.87, 9.56, 7.12], [4.14, 5.37, 9.93], [6.47, 0.61, 4.37], [3.79, 0.26, 0.35], [10.46, 7.45, 4.44], [5.09, 10.56, 2.81], [1.8, 7.88, 5.11], [2.15, 9.71, 1.76], [0.06, 10.0, 3.87], [10.58, 2.18, 10.78], [6.22, 6.76, 8.26], [10.86, 8.14, 9.33], [6.28, 0.35, 7.49], [11.36, 6.56, 7.04], [4.2, 9.21, 7.38]], "Ba": [[8.46, 9.28, 6.87], [0.06, 7.2, 1.11], [1.75, 1.77, 2.54], [2.77, 5.48, 2.85], [7.79, 8.51, 2.74], [1.09, 4.53, 9.4], [2.85, 0.65, 8.65], [6.96, 0.64, 0.38], [4.89, 7.7, 0.56], [8.97, 4.55, 7.18], [11.24, 10.74, 11.19], [3.55, 3.4, 6.31], [7.72, 4.78, 11.27], [9.51, 1.78, 3.74]], "O": [[4.71, 0.26, 10.36], [3.35, 7.26, 4.7], [11.04, 2.02, 1.06], [2.48, 8.05, 1.4], [3.99, 9.05, 10.1], [0.67, 4.74, 1.55], [5.26, 10.46, 8.07], [10.43, 3.94, 10.91], [2.5, 9.42, 8.0], [9.91, 2.3, 8.19], [10.21, 4.14, 4.6], [0.26, 1.36, 9.79], [0.89, 8.52, 10.16], [5.25, 1.74, 7.77], [4.2, 3.97, 8.86], [2.52, 0.78, 5.51], [3.77, 1.92, 0.97], [9.27, 4.04, 2.02], [4.77, 0.3, 4.1], [5.72, 6.08, 9.82], [9.68, 8.65, 10.53], [11.32, 2.13, 5.95], [2.21, 11.04, 0.52], [4.15, 9.63, 5.65], [9.97, 6.94, 6.02], [10.87, 6.5, 8.73], [6.63, 5.56, 6.99], [2.97, 10.47, 3.12], [5.22, 8.85, 3.1], [6.78, 9.66, 10.62], [0.64, 7.26, 3.98], [0.4, 9.75, 2.17], [7.61, 7.32, 0.4], [4.89, 10.68, 1.13], [0.04, 0.22, 4.12], [6.37, 7.47, 4.94], [5.83, 3.82, 1.89], [7.58, 4.97, 4.16], [1.68, 3.65, 4.41], [7.42, 3.17, 8.81], [6.94, 2.26, 4.09], [1.29, 9.66, 5.24], [10.07, 9.19, 4.32], [4.97, 7.71, 7.51], [7.65, 0.29, 8.53], [6.94, 11.11, 2.97], [1.54, 2.59, 7.85], [2.84, 6.52, 9.6], [6.95, 11.49, 5.91], [1.17, 7.67, 6.74], [10.85, 9.2, 7.93], [9.03, 1.41, 10.65], [0.34, 4.92, 6.74], [0.52, 11.45, 7.22], [5.83, 2.85, 10.81], [3.89, 4.82, 0.11], [7.67, 7.64, 8.8], [5.12, 4.67, 4.57], [9.6, 6.67, 3.14]]}}, "density": {"method": "The volume that VASP's r²SCAN+rVV10 gave after the learned potential's quench.", "known_error": "It was 4% from the measured density (root mean square) in 45 oxide glasses and dense films.", "g_per_cm3": 4.01}, "thermal_conductivity": {"method": "Calculated by the harmonic theory of Allen and Feldman, in r²SCAN+rVV10 without spin, by our plane-wave PAW DFT code. That relaxed the cell's atoms again at its volume, to 0.003 eV/Å, and found its force constants by perturbation theory, at 500 eV and Γ. They were interpolated to 4×4×4 wavevectors, with the long-ranged forces of the Born charges. A mode's diffusivity sums its couplings to the others by the heat flux, and we gave that sum's delta function a Gaussian's standard deviation of 1.2 meV, which is four spacings of the lower half of the modes. The modes have Bose–Einstein statistics, and the structure is frozen at every temperature. Anharmonicity, the long free paths of sound waves, any electrons' heat and a film's interfaces are left out.", "known_error": "It usually reads low, and it failed its check on films. For about 55 bulk oxide glasses at room temperature, it gave a median 0.8 of the measured value, and 0.65 to 1.1 for eight in ten. About a quarter of those were measured as diffusivities, which we multiplied by our own heat capacities. For 19 oxide and nitride films the median was 0.8 too, but that range was 0.5 to 1.6, and it predicted the changes between one laboratory's films no better than assuming none. In–Zn and In–Ga–Zn oxides read 0.45 to 0.75, and no oxide of Hf or Zr could be checked. Other temperatures are nearly unchecked, and the cold values can be much lower still, as Si₃N₄'s was at 100 K.", "at_300_k_w_per_m_k": 0.709, "along_x_y_and_z_at_300_k_w_per_m_k": [0.665, 0.738, 0.724], "by_temperature_w_per_m_k": {"100 K": 0.347, "150 K": 0.486, "200 K": 0.585, "250 K": 0.657, "300 K": 0.709, "400 K": 0.778, "500 K": 0.817, "600 K": 0.841}}, "dielectric_response": {"method": "Perturbation theory in r²SCAN+rVV10 by our DFT code, on a shifted 2×2×2 mesh, with the ions' part from the harmonic modes at Γ. One soft mode can dominate that part in a cell.", "known_error": "These weren't themselves checked against measurements. In 356 oxide cells both constants were a median 2% above those of a method in VASP, whose static constant erred by about 25% against measured oxides. That one was 1.6 to 1.8 times too high for five of nine films with much La or Zr, and only 0.4 to 0.6 of the four highest measured constants, those of Nb₂O₅, SrTa₂O₆, LaLuO₃ and a bismuth borate.", "electronic_dielectric_constant": 2.91, "static_dielectric_constant": 12.5, "mean_born_charges_e": {"Al": 2.55, "Ba": 2.63, "O": -1.92}}, "run_times": ["r²SCAN+rVV10 relaxation, perturbation theory with a field and Allen–Feldman sums in our DFT code (103 atoms): 395 s on 16 vCPUs (AMD EPYC)."]}